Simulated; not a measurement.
{"formula": "Gd3(SeO3)4F", "space_group": "P6_3mc", "property": "infrared spectrum", "method": {"name": "r²SCAN, from the harmonic vibrations at Γ and the Born charges, with those charges from Berry phases, and with the electronic permittivity in HSE06", "program": "dft", "known_error": "In our tests of r²SCAN on 200 measured infrared and Raman lines of 41 crystals, half of the frequencies were within 1.6% and nine in ten within 7%, soft ones worst, but no intensity was compared with a measurement; none of those tests was on a magnet."}, "notes": ["In our tests HSE06's electronic permittivity was 5% below the measured one in MnO, and 7 to 25% below PBEsol+U's in four oxides.", "By symmetry, the optical modes are 20E2, seen in Raman spectra alone; 12A1 + 19E1, seen in both Raman and infrared spectra; and 7A2 + 13B1 + 7B2, seen in neither.", "Only a few kinds of bond are examined in naming a mode's motion, so it may also stretch others.", "The lines are at their harmonic, transverse frequencies, and a negative one is imaginary. Stability away from Γ wasn't calculated. Intensities are areas, averaged over directions and for a mole of the formula as it's written. A relative one has the largest as 100, and is null where symmetry forbids the line. Brackets give the direction of the field that is absorbed. Only the main shares of the kinetic energy are given.", "The remaining notes are on the crystal's structure and ground state.", "The gap in r²SCAN is typically 20 to 30% too narrow, by our tests.", "r²SCAN can choose the wrong magnetic order, or give one to a crystal that really has none."], "caution": "Some of these results are doubtful; see the notes after them.", "structure": {"cell": {"a": 10.463, "c": 6.916}, "sites": [["Gd", "6c", 0.4624, 0.5376, 0], ["Se", "2b", "1/3", "2/3", 0.4334], ["Se", "6c", 0.1556, 0.8444, 0.769], ["O", "6c", 0.1831, 0.8169, 0.004], ["O", "6c", 0.4177, 0.5823, 0.3224], ["O", "12d", 0.0821, 0.4156, 0.697], ["F", "2b", "1/3", "2/3", 0.9517]], "relaxed_in": "r²SCAN", "starting_structure": "a calculated one from the Materials Project"}, "values": {"infrared_active_lines": 31, "strongest_line_cm-1": 687, "its_intensity_km_per_mol": 3113, "total_intensity_km_per_mol": 10865, "highest_polar_longitudinal_frequency_cm-1": 882, "lines": [{"frequency_cm-1": -12, "symmetry": "B2", "relative_intensity": null, "raman_active": false, "kinetic_energy": "Gd 39%, Se 36%, O 24%"}, {"frequency_cm-1": 53, "symmetry": "A2", "relative_intensity": null, "raman_active": false, "kinetic_energy": "O 98%", "motion": "turns SeO₃ groups"}, {"frequency_cm-1": 56, "symmetry": "E2", "relative_intensity": null, "raman_active": true, "kinetic_energy": "Se 44%, Gd 38%, O 18%"}, {"frequency_cm-1": 71, "symmetry": "E2", "relative_intensity": null, "raman_active": true, "kinetic_energy": "O 41%, Gd 33%, Se 26%"}, {"frequency_cm-1": 85, "symmetry": "E1 (⊥ c)", "relative_intensity": 0, "raman_active": true, "kinetic_energy": "Se 42%, Gd 34%, O 24%"}, {"frequency_cm-1": 88, "symmetry": "E2", "relative_intensity": null, "raman_active": true, "kinetic_energy": "Gd 54%, Se 23%, O 21%"}, {"frequency_cm-1": 96, "symmetry": "A2", "relative_intensity": null, "raman_active": false, "kinetic_energy": "Gd 91%"}, {"frequency_cm-1": 99, "symmetry": "B1", "relative_intensity": null, "raman_active": false, "kinetic_energy": "Se 69%, O 26%", "motion": "shifts SeO₃ groups"}, {"frequency_cm-1": 99, "symmetry": "E1 (⊥ c)", "relative_intensity": 0, "raman_active": true, "kinetic_energy": "Se 59%, O 28%", "motion": "shifts SeO₃ groups"}, {"frequency_cm-1": 108, "symmetry": "B2", "relative_intensity": null, "raman_active": false, "kinetic_energy": "O 71%, Gd 25%", "motion": "turns SeO₃ groups"}, {"frequency_cm-1": 110, "symmetry": "E2", "relative_intensity": null, "raman_active": true, "kinetic_energy": "Gd 81%"}, {"frequency_cm-1": 124, "symmetry": "A1 (∥ c)", "relative_intensity": 2, "raman_active": true, "kinetic_energy": "Se 52%, Gd 28%, O 16%"}, {"frequency_cm-1": 127, "symmetry": "E1 (⊥ c)", "relative_intensity": 0, "raman_active": true, "kinetic_energy": "O 50%, Gd 47%"}, {"frequency_cm-1": 129, "symmetry": "E2", "relative_intensity": null, "raman_active": true, "kinetic_energy": "Se 35%, O 34%, Gd 31%", "motion": "shifts SeO₃ groups"}, {"frequency_cm-1": 131, "symmetry": "B1", "relative_intensity": null, "raman_active": false, "kinetic_energy": "Se 41%, Gd 39%"}, {"frequency_cm-1": 133, "symmetry": "E1 (⊥ c)", "relative_intensity": 1, "raman_active": true, "kinetic_energy": "Se 38%, Gd 33%, O 29%"}, {"frequency_cm-1": 140, "symmetry": "A2", "relative_intensity": null, "raman_active": false, "kinetic_energy": "Se 70%, O 30%", "motion": "shifts SeO₃ groups"}, {"frequency_cm-1": 141, "symmetry": "A1 (∥ c)", "relative_intensity": 0, "raman_active": true, "kinetic_energy": "Gd 65%"}, {"frequency_cm-1": 148, "symmetry": "E2", "relative_intensity": null, "raman_active": true, "kinetic_energy": "Se 43%, O 34%, Gd 23%", "motion": "shifts SeO₃ groups"}, {"frequency_cm-1": 153, "symmetry": "E2", "relative_intensity": null, "raman_active": true, "kinetic_energy": "Se 46%, O 30%, Gd 24%"}, {"frequency_cm-1": 154, "symmetry": "A2", "relative_intensity": null, "raman_active": false, "kinetic_energy": "O 92%", "motion": "turns SeO₃ groups"}, {"frequency_cm-1": 160, "symmetry": "B2", "relative_intensity": null, "raman_active": false, "kinetic_energy": "O 80%, Gd 19%", "motion": "turns SeO₃ groups"}, {"frequency_cm-1": 161, "symmetry": "B1", "relative_intensity": null, "raman_active": false, "kinetic_energy": "O 27%, Se 26%, F 25%"}, {"frequency_cm-1": 162, "symmetry": "E1 (⊥ c)", "relative_intensity": 10, "raman_active": true, "kinetic_energy": "Se 36%, O 35%, Gd 26%", "motion": "shifts SeO₃ groups"}, {"frequency_cm-1": 173, "symmetry": "B1", "relative_intensity": null, "raman_active": false, "kinetic_energy": "Gd 50%, Se 36%"}, {"frequency_cm-1": 173, "symmetry": "A1 (∥ c)", "relative_intensity": 0, "raman_active": true, "kinetic_energy": "Se 60%, O 25%", "motion": "shifts SeO₃ groups"}, {"frequency_cm-1": 183, "symmetry": "B2", "relative_intensity": null, "raman_active": false, "kinetic_energy": "O 58%, Se 27%, Gd 16%"}, {"frequency_cm-1": 185, "symmetry": "E1 (⊥ c)", "relative_intensity": 21, "raman_active": true, "kinetic_energy": "O 55%, Gd 34%", "motion": "stretches Gd–O"}, {"frequency_cm-1": 186, "symmetry": "A1 (∥ c)", "relative_intensity": 2, "raman_active": true, "kinetic_energy": "Se 62%, O 20%, Gd 17%", "motion": "shifts SeO₃ groups"}, {"frequency_cm-1": 195, "symmetry": "E1 (⊥ c)", "relative_intensity": 9, "raman_active": true, "kinetic_energy": "O 64%, Se 21%"}, {"frequency_cm-1": 201, "symmetry": "E2", "relative_intensity": null, "raman_active": true, "kinetic_energy": "O 71%, Se 26%"}, {"frequency_cm-1": 204, "symmetry": "A1 (∥ c)", "relative_intensity": 10, "raman_active": true, "kinetic_energy": "F 69%, Gd 24%"}, {"frequency_cm-1": 204, "symmetry": "B1", "relative_intensity": null, "raman_active": false, "kinetic_energy": "F 50%, Gd 22%, Se 21%"}, {"frequency_cm-1": 209, "symmetry": "E2", "relative_intensity": null, "raman_active": true, "kinetic_energy": "O 74%", "motion": "turns SeO₃ groups"}, {"frequency_cm-1": 210, "symmetry": "E1 (⊥ c)", "relative_intensity": 3, "raman_active": true, "kinetic_energy": "O 39%, Se 31%, Gd 29%"}, {"frequency_cm-1": 215, "symmetry": "B1", "relative_intensity": null, "raman_active": false, "kinetic_energy": "Gd 57%, Se 23%"}, {"frequency_cm-1": 228, "symmetry": "A1 (∥ c)", "relative_intensity": 5, "raman_active": true, "kinetic_energy": "O 82%", "motion": "turns SeO₃ groups"}, {"frequency_cm-1": 231, "symmetry": "E1 (⊥ c)", "relative_intensity": 1, "raman_active": true, "kinetic_energy": "O 72%, Gd 17%", "motion": "turns SeO₃ groups"}, {"frequency_cm-1": 234, "symmetry": "A2", "relative_intensity": null, "raman_active": false, "kinetic_energy": "O 98%", "motion": "turns SeO₃ groups"}, {"frequency_cm-1": 244, "symmetry": "B1", "relative_intensity": null, "raman_active": false, "kinetic_energy": "O 88%", "motion": "turns SeO₃ groups"}, {"frequency_cm-1": 258, "symmetry": "B2", "relative_intensity": null, "raman_active": false, "kinetic_energy": "O 99%", "motion": "turns SeO₃ groups"}, {"frequency_cm-1": 264, "symmetry": "E2", "relative_intensity": null, "raman_active": true, "kinetic_energy": "O 82%", "motion": "turns SeO₃ groups"}, {"frequency_cm-1": 272, "symmetry": "E2", "relative_intensity": null, "raman_active": true, "kinetic_energy": "O 82%, Se 16%", "motion": "turns SeO₃ groups"}, {"frequency_cm-1": 286, "symmetry": "E1 (⊥ c)", "relative_intensity": 4, "raman_active": true, "kinetic_energy": "O 82%", "motion": "turns SeO₃ groups"}, {"frequency_cm-1": 322, "symmetry": "E1 (⊥ c)", "relative_intensity": 6, "raman_active": true, "kinetic_energy": "F 70%, O 23%", "motion": "stretches Gd–F"}, {"frequency_cm-1": 328, "symmetry": "E2", "relative_intensity": null, "raman_active": true, "kinetic_energy": "F 71%, O 25%", "motion": "stretches Gd–F"}, {"frequency_cm-1": 342, "symmetry": "E2", "relative_intensity": null, "raman_active": true, "kinetic_energy": "O 86%", "motion": "bends SeO₃ groups"}, {"frequency_cm-1": 349, "symmetry": "E1 (⊥ c)", "relative_intensity": 0, "raman_active": true, "kinetic_energy": "O 87%", "motion": "bends SeO₃ groups"}, {"frequency_cm-1": 350, "symmetry": "A1 (∥ c)", "relative_intensity": 10, "raman_active": true, "kinetic_energy": "O 88%", "motion": "bends SeO₃ groups"}, {"frequency_cm-1": 369, "symmetry": "B1", "relative_intensity": null, "raman_active": false, "kinetic_energy": "O 85%", "motion": "bends SeO₃ groups"}, {"frequency_cm-1": 374, "symmetry": "E2", "relative_intensity": null, "raman_active": true, "kinetic_energy": "O 90%", "motion": "bends SeO₃ groups"}, {"frequency_cm-1": 376, "symmetry": "E1 (⊥ c)", "relative_intensity": 2, "raman_active": true, "kinetic_energy": "O 84%", "motion": "bends SeO₃ groups"}, {"frequency_cm-1": 412, "symmetry": "B2", "relative_intensity": null, "raman_active": false, "kinetic_energy": "O 85%", "motion": "bends SeO₃ groups"}, {"frequency_cm-1": 433, "symmetry": "A2", "relative_intensity": null, "raman_active": false, "kinetic_energy": "O 90%", "motion": "bends SeO₃ groups"}, {"frequency_cm-1": 435, "symmetry": "E2", "relative_intensity": null, "raman_active": true, "kinetic_energy": "O 89%", "motion": "bends SeO₃ groups"}, {"frequency_cm-1": 440, "symmetry": "E1 (⊥ c)", "relative_intensity": 25, "raman_active": true, "kinetic_energy": "O 84%, Se 16%", "motion": "bends SeO₃ groups"}, {"frequency_cm-1": 459, "symmetry": "E2", "relative_intensity": null, "raman_active": true, "kinetic_energy": "O 75%, Se 20%", "motion": "bends SeO₃ groups"}, {"frequency_cm-1": 472, "symmetry": "B1", "relative_intensity": null, "raman_active": false, "kinetic_energy": "O 77%, Se 20%", "motion": "bends SeO₃ groups"}, {"frequency_cm-1": 474, "symmetry": "A1 (∥ c)", "relative_intensity": 21, "raman_active": true, "kinetic_energy": "O 81%, Se 17%", "motion": "bends SeO₃ groups"}, {"frequency_cm-1": 481, "symmetry": "A1 (∥ c)", "relative_intensity": 0, "raman_active": true, "kinetic_energy": "O 84%, Se 16%", "motion": "bends SeO₃ groups"}, {"frequency_cm-1": 485, "symmetry": "E1 (⊥ c)", "relative_intensity": 0, "raman_active": true, "kinetic_energy": "O 82%", "motion": "bends SeO₃ groups"}, {"frequency_cm-1": 500, "symmetry": "B1", "relative_intensity": null, "raman_active": false, "kinetic_energy": "O 87%", "motion": "bends SeO₃ groups"}, {"frequency_cm-1": 687, "symmetry": "E1 (⊥ c)", "relative_intensity": 100, "raman_active": true, "kinetic_energy": "O 82%, Se 18%", "motion": "stretches Se–O antisymmetrically"}, {"frequency_cm-1": 691, "symmetry": "E2", "relative_intensity": null, "raman_active": true, "kinetic_energy": "O 83%, Se 17%", "motion": "stretches Se–O antisymmetrically"}, {"frequency_cm-1": 728, "symmetry": "E1 (⊥ c)", "relative_intensity": 24, "raman_active": true, "kinetic_energy": "O 83%, Se 17%", "motion": "stretches Se–O antisymmetrically"}, {"frequency_cm-1": 731, "symmetry": "A2", "relative_intensity": null, "raman_active": false, "kinetic_energy": "O 84%, Se 16%", "motion": "stretches Se–O antisymmetrically"}, {"frequency_cm-1": 734, "symmetry": "B2", "relative_intensity": null, "raman_active": false, "kinetic_energy": "O 83%, Se 17%", "motion": "stretches Se–O antisymmetrically"}, {"frequency_cm-1": 739, "symmetry": "A1 (∥ c)", "relative_intensity": 34, "raman_active": true, "kinetic_energy": "O 84%, Se 16%", "motion": "stretches Se–O antisymmetrically"}, {"frequency_cm-1": 743, "symmetry": "E2", "relative_intensity": null, "raman_active": true, "kinetic_energy": "O 83%, Se 17%", "motion": "stretches Se–O antisymmetrically"}, {"frequency_cm-1": 767, "symmetry": "B1", "relative_intensity": null, "raman_active": false, "kinetic_energy": "O 84%, Se 16%", "motion": "stretches Se–O antisymmetrically"}, {"frequency_cm-1": 780, "symmetry": "E1 (⊥ c)", "relative_intensity": 42, "raman_active": true, "kinetic_energy": "O 86%", "motion": "stretches Se–O antisymmetrically"}, {"frequency_cm-1": 820, "symmetry": "A1 (∥ c)", "relative_intensity": 6, "raman_active": true, "kinetic_energy": "O 91%", "motion": "stretches Se–O symmetrically"}, {"frequency_cm-1": 821, "symmetry": "B1", "relative_intensity": null, "raman_active": false, "kinetic_energy": "O 90%", "motion": "stretches Se–O symmetrically"}, {"frequency_cm-1": 825, "symmetry": "E2", "relative_intensity": null, "raman_active": true, "kinetic_energy": "O 87%", "motion": "stretches Se–O"}, {"frequency_cm-1": 853, "symmetry": "E1 (⊥ c)", "relative_intensity": 4, "raman_active": true, "kinetic_energy": "O 91%", "motion": "stretches Se–O symmetrically"}, {"frequency_cm-1": 860, "symmetry": "E2", "relative_intensity": null, "raman_active": true, "kinetic_energy": "O 89%", "motion": "stretches Se–O"}, {"frequency_cm-1": 862, "symmetry": "B1", "relative_intensity": null, "raman_active": false, "kinetic_energy": "O 92%", "motion": "stretches Se–O symmetrically"}, {"frequency_cm-1": 875, "symmetry": "A1 (∥ c)", "relative_intensity": 4, "raman_active": true, "kinetic_energy": "O 91%", "motion": "stretches Se–O symmetrically"}]}, "ground_state": {"method": "r²SCAN", "program": "dft", "energy_above_hull_meV_per_atom": 0, "magnetic_order": "ferromagnetic", "kind_of_order_is_decided_in_this_method": false}, "notes_on_the_results": {"notes": ["The Born charges, as means over directions and each element's atoms, are 4.00 for Gd, 2.51 for Se, −1.73 for O and −1.31 for F. A line's dipole needn't follow from the mean Born charges, since their principal values run from 3.36 to 4.82 for Gd, from 1.35 to 3.43 for Se, from −3.34 to −0.76 for O and from −1.59 to −0.74 for F.", "The lowest vibration at Γ, at 12i cm⁻¹, is too near zero to tell whether the crystal would distort.", "The remaining notes are on the crystal's structure and ground state.", "The magnetic order is undecided, since the lowest states are too close to rank with confidence."]}, "run_times": {"this_property": ["r²SCAN finite-difference Γ-point phonons with their ground state (40 atoms, 36 k-points, spin-polarised): 22 min on 16 vCPUs (AMD EPYC).", "r²SCAN single point with Berry-phase polarisation, 27 runs (40 atoms, 36 k-points, spin-polarised): 36 to 70 s each on 16 vCPUs (AMD EPYC), summing to 26 min.", "HSE06 single point (40 atoms, 12 k-points, spin-polarised): 2.3 min on 16 vCPUs (AMD EPYC).", "HSE06 DFPT permittivity and Born charges with their ground state (40 atoms, 12 k-points, further k-points of its own for the field's response, spin-polarised): 14 min on 32 vCPUs (AMD EPYC).", "Together these used 21 vCPU-hours."]}}